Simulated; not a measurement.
{"formula": "MgSiP2", "space_group": "I-42d", "property": "point defect", "of": {"defect": "Al on Si's site"}, "method": {"name": "r²SCAN supercell at one k-point, searched from several starting structures in PBEsol, corrected for its size, and set against HSE06's band edges", "program": "VASP 6.6.1, with our DFT code for the band edges and the permittivity, and pydefect 0.10.1 for the correction", "known_error": "Twenty-four acceptors' levels were 0.26 eV from measured ones on average, and mostly too deep, and localised holes were up to 0.8 eV too deep; formation energies were 0.5 eV off for Schottky and Frenkel pairs, nearly all in halides, and a like calculation of neutral oxygen vacancies was 0.8 eV off."}, "notes": ["Charges from +3 to −1 were calculated, in a supercell of 48 atoms whose images lie 10.4 Å apart. There, at one mean-value k-point, away from Γ, VASP relaxed 13 defect structures with PBEsol, and then, with r²SCAN, the best at each charge that the defect held. A relaxation stops, often at its first step in the second functional, once it is predicted to gain under 4 meV more in the first or 8 meV in the second, and that gain is counted. One that runs out of steps may have up to 50 meV left. The size correction (after Kumagai and Oba) uses a static permittivity of 10.0 to 10.4 by axis.", "The remaining notes are on the crystal's structure and ground state.", "The gap in r²SCAN is typically 20 to 30% too narrow, by our tests."], "caution": "Some of these results are doubtful; see the notes after them.", "structure": {"cell": {"a": 5.722, "c": 10.192}, "sites": [["Mg", "4a", 0, 0, 0], ["Si", "4b", 0, 0, 0.5], ["P", "8d", 0.2927, 0.25, 0.125]], "relaxed_in": "r²SCAN", "starting_structure": "a calculated one from the Open Quantum Materials Database"}, "values": {"host_band_gap_eV": 2.0, "stable_charges": [0, -1], "further_charges_may_be_stable": true, "transition_levels": [{"charges": "0/-1", "above_valence_band_eV": 0.23, "below_conduction_band_eV": 1.77}], "formation_energy_with_fermi_level_at_valence_band_top_eV": {"+1": 1.78, "0": 1.51, "-1": 1.75}, "formation_energy_with_fermi_level_in_mid_gap_eV": 0.75, "growth_for_these_energies": {"favours_the_defect": "most", "chemical_potentials_from_elements_at_0_K_eV": {"Al": -1.3, "Si": -0.48}, "in_equilibrium_with": ["solid Mg₃P₂ from the Materials Project", "solid MgP₄ from the Materials Project", "solid AlP from the Materials Project"]}, "unpaired_electrons": {"0": 1, "-1": 0}}, "ground_state": {"method": "r²SCAN", "program": "our DFT code", "energy_above_hull_meV_per_atom": 0, "magnetic_order": "none"}, "notes_on_the_results": {"notes": ["Aligned by the mean electrostatic potential, HSE06's valence-band top lies 0.31 eV below r²SCAN's, and its conduction-band bottom 0.06 eV above r²SCAN's, whose gap is 1.62 eV with the supercell's settings. Unless it is said below, a deep level stays put while those edges move, so its depth changes by that edge's shift.", "At the level (0/−1) the hole is localised on a pair of P that were 3.68 Å apart, though it is at the point of spreading. Its energy is taken from the orbital that it empties, in the distorted cell with that orbital filled, since r²SCAN would spread it out, and moves with the valence-band top from r²SCAN to HSE06. In our tests holes that spread this far over their neighbours came out 0.2 to 0.3 eV too deep in a cell of the usual size. It isn't known whether the defect can turn positive, since no starting structure put a second hole into the first one's distortion.", "At a charge of −1, it has 4 P at 2.34 Å, where Si had 4 P at 2.25 Å. At a charge of 0 the defect has the localised hole. It is shared by two P, which close from 3.68 to 3.50 Å and hold 33% and 16% of its orbital.", "At a charge of +1 it or the atoms near it can rearrange, but the best such structure that was found misses being stable by 0.27 eV where it comes nearest: it has 4 P at 2.25 to 2.50 Å, where Si had 4 P at 2.25 Å, and lies 0.5 Å off the site, and one P atom has moved 1.1 Å off its site.", "The following capture's numbers are only for information, and aren't settled, since the carrier is loosely trapped, and in GaN such a one's emission came out 0.8 eV too low. At a charge of 0 the defect can capture an electron from the conduction-band bottom, which frees 1.77 eV. The atoms then move, by 1.5 amu^½ Å in mass-weighted distance, and give 0.27 eV to phonons, so the emission peaks at 1.49 eV. Of that relaxation, 0.06 eV is the correction for the cell's size, mostly for the ions' polarisation beyond it. The motion and its forces are only those within the cell. By the forces that set off that motion, the phonons' mean energy is 38 meV, and so the Huang–Rhys factor is 7.1. That makes the band 0.24 eV wide at half its height in the cold, and 0.30 eV at 300 K. The two states' parabolas cross 2.0 eV up, which is the classical barrier to capture without light. Any error in HSE06's gap passes into these energies.", "With the Fermi level less than 0.25 eV below the conduction-band bottom its energy is below zero, so it would form until it had pushed the Fermi level back.", "At a charge of 0 the hole is no deeper than so loose a carrier can come out too deep, so it may not be localised at all. Only the nearest neighbours are listed, so longer bonds may be left out."]}, "run_times": {"this_property": ["Our DFT code, r²SCAN single point (8 atoms, 75 k-points): 5 s on 4 vCPUs (AMD EPYC).", "Our DFT code, HSE06 single point with band energies (8 atoms, 75 k-points, bands at 4 k-points): 31 s on 16 vCPUs (AMD EPYC).", "Our DFT code, r²SCAN single point with band energies (8 atoms, 5×5×5 k-mesh, bands at 4 k-points): 7 s on 4 vCPUs (AMD EPYC).", "Our DFT code, r²SCAN DFPT Γ-point phonons, permittivity and Born charges with their ground state (8 atoms, 5×5×5 k-mesh, 5×5×5 k-mesh for the density and further k-points of its own for the field's response): 1.8 min on 4 vCPUs (Intel Xeon).", "pydefect, finite-size charge corrections, 17 runs: 2 s each on 4 vCPUs (AMD EPYC), summing to 34 s.", "Its runs, timed or not, include those on the perfect crystal, and any on an element, but not those behind its hull of competing phases."]}}